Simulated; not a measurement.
{"formula": "Rb3AcU2Te6", "space_group": "C2/m", "property": "relaxed structure and formation energy", "method": {"name": "r²SCAN+rVV10", "program": "dft", "known_error": "On compounds of Pa to Cm in our tests, with or without rVV10, it missed over 50 measured formation enthalpies by 0.07 to 0.08 eV per atom and 147 volumes by 2.2% on average."}, "notes": ["A learned potential took the relaxation's first steps, and DFT finished it. No distortion of lower symmetry was looked for, except any that an order of spins or orbitals brings, so the crystal may be unstable against one.", "The values with spin–orbit coupling rest on a further run, with no atom moved and the spins started along c. All the others leave it out. With Pa to Cm we haven't tested the coupling's effect on the formation energy against measurement, and it can differ much between functionals and between programs.", "The hull is built from a list of measured and predicted phases of these elements, in the same method. Most of those were relaxed by a learned potential and then loosely by DFT, which in a few left the potential's cell as it was.", "In our tests the cohesive energies of Th to Cm missed by up to 1 eV per atom.", "A label such as Rb1 counts that element's sites, in the structure's order.", "The formation energy is relative to bcc Rb, fcc Ac, α-U and trigonal Te.", "Our list of phases has no other structure of this formula, so none was compared.", "A partly filled 5f shell has several states in r²SCAN, and a calculation can end in one that is up to 0.1 eV per atom above the lowest, with another gap and another ranking of the magnetic orders.", "The moments on uranium are the spins alone, without the orbital moment, which opposes the spin and is usually as large or larger. The real moments on uranium, and their order, may be quite different, or they may vanish.", "Actinium and uranium have no stable isotopes, so this crystal is radioactive.", "Its two gaps alone don't show whether spin–orbit coupling has inverted the bands.", "With spin–orbit coupling a gap in r²SCAN+rVV10 is usually too narrow, unless the bands are inverted, so it needn't be nearer the real one than the gap without.", "r²SCAN+rVV10 can choose the wrong magnetic order, or give one to a crystal that really has none."], "caution": "Some of these results are doubtful; see the notes after them.", "values": {"formation_energy_eV_per_atom": -1.414, "energy_above_hull_meV_per_atom": 4, "cohesive_energy_eV_per_atom": 4.19, "band_gap_eV": 0.45, "gap_is_direct": false, "least_direct_gap_eV": 0.47, "density_g_per_cm3": 5.9, "volume_Å3_per_atom": 40.45, "magnetic_order": "ferromagnetic", "kind_of_order_is_decided_in_this_method": false, "net_moment_μB_per_formula_unit": 6.0, "formation_energy_with_spin_orbit_eV_per_atom": -1.385, "band_gap_with_spin_orbit_eV": 0.28, "dimensions_of_bonding": 3, "is_polar": false, "nearest_neighbours_Å": {"U–Te": 3.21, "Ac–Te": 3.32, "Rb–Te": 3.59}, "neighbours": {"Rb1": "6 Te (2 at 3.59 and 4 at 3.68 Å) [RbTe₆ octahedron, angles 79 to 101°]", "Rb2": "6 Te (2 at 3.61, 2 at 3.66 and 2 at 3.69 Å) [RbTe₆ octahedron, angles 79 to 102°]", "Ac": "6 Te at 3.32 Å [AcTe₆ octahedron, angles 86 to 94°]", "U": "6 Te at 3.21 Å [UTe₆ octahedron, angles 85 to 92°]", "Te1": "2 U at 3.21 Å, 1 Ac at 3.32 Å and 3 Rb (1 at 3.59 and 2 at 3.66 Å)", "Te2": "2 U at 3.21 Å, 1 Ac at 3.32 Å and 3 Rb (1 at 3.61, 1 at 3.68 and 1 at 3.69 Å)"}, "lowest_mixture_of_other_formulas": [{"formula": "RbUTe2", "space_group": "R-3m", "share_of_atoms": 0.667, "formation_energy_eV_per_atom": -1.246, "structure_is_from": "Alexandria"}, {"formula": "RbAcTe2", "space_group": "R-3m", "share_of_atoms": 0.333, "formation_energy_eV_per_atom": -1.763, "structure_is_by_analogy": true}], "energy_above_that_mixture_meV_per_atom": 4}, "structure": {"cell": {"a": 8.148, "b": 14.113, "c": 8.869, "beta": 107.86}, "sites": [["Rb", "2a", 0, 0, 0], ["Rb", "4g", 0, 0.3365, 0], ["Ac", "2d", 0, 0.5, 0.5], ["U", "4h", 0, 0.1671, 0.5], ["Te", "4i", 0.2255, 0, 0.7099], ["Te", "8j", 0.2428, 0.3278, 0.7111]], "relaxed_in": "r²SCAN+rVV10", "before_relaxation": {"source": "a calculated one from the Alexandria database", "space_group": "C2/m", "cell": {"a": 8.085, "b": 14.005, "c": 9.015, "beta": 107.44}, "sites": [["Rb", "2a", 0, 0, 0], ["Rb", "4g", 0, 0.3371, 0], ["Ac", "2d", 0, 0.5, 0.5], ["U", "4h", 0, 0.1672, 0.5], ["Te", "4i", 0.2191, 0, 0.7047], ["Te", "8j", 0.2435, 0.3256, 0.706]]}}, "notes_on_the_results": {"notes": ["Through its 6 Te, Ac shares edges with 6 U. Through its 6 Te, U shares edges with 3 Ac and 3 U. That count leaves out Rb.", "The magnetic order is undecided, since the lowest states are too close to rank with confidence.", "The gap depends on the order: in r²SCAN+rVV10 and on the same k-points, another state, with opposed spins and no net moment, has a gap that is 0.09 eV wider.", "The band gap is indirect, from a point near k = (0.67, 0, −0.4) to the zone-boundary point k = (0, 1, 0). Both edges of the gap belong to the majority spin. The least direct gap within one spin lies at the zone-boundary point k = (0, 1, 0). Here k is in the reciprocal axes of the conventional cell.", "In r²SCAN+rVV10, a gap as narrow as this crystal's is often half the real one, or less.", "A run with spin–orbit coupling can settle in several states, so it was started both afresh and from the saved density of a run without the coupling. The start from the density gives the values with the coupling, since it ended 17 meV per uranium atom below the fresh start, which had a gap of 0.22 eV. These starts can't rule out a still lower state. Each run that read the density was on the DFT code, and its time includes a repeat of the run that saved it."]}, "run_times": {"relaxation_and_ground_state": ["The learned potential PET-OMat, first guess at the structure, which DFT may not use (12 atoms): 12 s on 4 vCPUs (AMD EPYC).", "r²SCAN+rVV10 single point, 2 runs (12 atoms): 58 s (36 k-points, light settings) and 6.2 min (3×3×3 k-mesh, spin-polarised) on 4 vCPUs.", "r²SCAN+rVV10 single point, 12 runs (spin-polarised): from 63 s (12 atoms, 40 k-points, light settings) to 11 min (24 atoms, 18 k-points, light settings) on 16 vCPUs, summing to 61 min.", "r²SCAN+rVV10 relaxation, 3 runs (spin-polarised): from 4.8 min (12 atoms, 100 k-points, 2 steps) to 17 min (24 atoms, 50 k-points, 2 steps) on 16 vCPUs (Intel Xeon), summing to 30 min.", "r²SCAN+rVV10 single point with band energies, 4 runs (12 atoms, spin-polarised): from 2.9 min (3×3×3 k-mesh, bands at 14 k-points) to 8.6 min (100 k-points, bands at 39 k-points) on 16 vCPUs (Intel Xeon), summing to 27 min.", "r²SCAN+rVV10+SOC single point with band energies, 4 runs (12 atoms, 3×3×3 k-mesh): from 5.5 min (bands at 14 k-points) to 43 min (with a search for the band edges over many further k-points) on 16 vCPUs, summing to 74 min.", "Together these used 52 vCPU-hours."]}}